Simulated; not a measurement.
{"formula": "AuCrSnS3", "space_group": "Cmcm", "property": "band gap", "method": {"name": "HSE06, without phonons or spin–orbit coupling, but for the values that name the coupling", "program": "dft", "known_error": "In our tests on 44 magnetic insulators of 3d metals, HSE06 missed the measured gap, mostly an edge of absorption, by 0.7 eV on average, and was usually too wide."}, "notes": ["Whether the gap is direct is judged in the zone of the magnetic cell, which is twice as large as the crystal's primitive cell and folds its bands.", "HSE06 can open a false gap in a magnetic chalcogenide, pnictide or intermetallic compound of V, Cr, Fe, Co or Ni that is really a metal, or make a real gap far too wide: in one of our tests three times the measured one.", "That is with the moments along c, and is only an estimate, since a magnet's band edges may be other states in the two methods.", "The remaining notes are on the crystal's structure and ground state.", "r²SCAN can choose the wrong magnetic order, or give one to a crystal that really has none."], "structure": {"cell": {"a": 3.634, "b": 14.155, "c": 9.679}, "sites": [["Au", "4c", 0, 0.3336, 0.25], ["Cr", "4a", 0, 0, 0], ["Sn", "4c", 0, 0.6766, 0.25], ["S", "4c", 0, 0.043, 0.25], ["S", "8f", 0, 0.3865, 0.02]], "relaxed_in": "r²SCAN", "starting_structure": "a calculated one from the Open Quantum Materials Database"}, "values": {"band_gap_eV": 0.87, "gap_type": "indirect", "least_direct_gap_eV": 1.4, "band_gap_with_spin_orbit_eV": 0.81}, "ground_state": {"method": "r²SCAN", "program": "dft", "energy_above_hull_meV_per_atom": 78, "band_gap_eV": 0.51, "band_gap_with_spin_orbit_eV": 0.45, "magnetic_order": "antiferromagnetic"}, "notes_on_the_results": {"notes": ["The gap with spin–orbit coupling is HSE06's, less the 0.06 eV that the coupling takes from the gap in r²SCAN on this structure."]}, "run_times": {"this_property": ["HSE06 single point with band energies, 2 runs (24 atoms, 24 k-points, bands at 10 k-points, spin-polarised): 72 to 91 s each on 32 vCPUs (AMD EPYC).", "PBEsol+U single point, 6 runs (24 atoms, 6 k-points, spin-polarised): 11 to 18 s each on 4 vCPUs (AMD EPYC), summing to 91 s.", "PBEsol+U search for the lowest filling of the orbitals (24 atoms, 6 k-points, spin-polarised, light settings): 20 s on 4 vCPUs (AMD EPYC).", "Together these used 94 vCPU-minutes."]}}